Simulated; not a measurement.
{"formula": "ZnMnF5", "space_group": "P2_1/c", "property": "magnetic ground state among collinear orders", "method": {"name": "r²SCAN+U (U = 1.7 eV on Mn)", "program": "dft", "known_error": "On oxides and halides with a U in our tests, it told rightly whether a magnet has a net moment or is an antiferromagnet in 158 of 184, missed measured ordered moments by 0.3 μB on average, and gave an order to 10 of 11 that really have none. Its competing phases and elements may have used any of our builds. Put on one zero, their energies agreed within 0.13 meV per atom in nine of ten, but about one magnetic run in fifty ended in another state."}, "notes": ["The moments are spins alone, and a site's is that within a sphere whose radius is about 0.4 of its atom's shortest bond.", "In our tests on five chlorides and bromides, the gap in r²SCAN with a U was up to 1.5 eV too narrow. We have tested no fluoride, whose gap may be several eV too narrow."], "caution": "Some of these results are doubtful; see the notes after them.", "structure": {"cell": {"a": 5.005, "b": 9.478, "c": 7.756, "beta": 110.43}, "sites": [["Zn", "4e", 0.0264, 0.0124, 0.2268], ["Mn", "4e", 0.3873, 0.2409, 0.6272], ["F", "4e", 0.0781, 0.1215, 0.6136], ["F", "4e", 0.1412, 0.112, 1.0081], ["F", "4e", 0.3038, 0.6411, 0.3455], ["F", "4e", 0.3131, 0.161, 0.3589], ["F", "4e", 0.3752, 0.6019, 0.7487]], "relaxed_in": "r²SCAN+U (U = 1.7 eV on Mn)", "starting_structure": "a calculated one from the Materials Project"}, "values": {"magnetic_order": "antiferromagnetic", "kind_of_order_is_decided_in_this_method": true, "net_moment_μB_per_formula_unit": 0.0, "site_moments_μB": {"Mn": [3.25, -3.25]}, "list_of_orders": [{"order": "the ground state's order (spins opposed in all of the Mn–Mn pairs at 3.88 Å, all at 5.01 Å and none at 5.09 Å)", "energy_meV_per_magnetic_atom": -10.9}, {"order": "spins opposed in all of the Mn–Mn pairs at 3.88 Å, all at 5.01 Å and all at 5.09 Å", "energy_meV_per_magnetic_atom": -10.4}, {"order": "spins opposed in all of the Mn–Mn pairs at 3.88 Å, none at 5.01 Å and none at 5.09 Å", "energy_meV_per_magnetic_atom": -10.4}, {"order": "spins opposed in all of the Mn–Mn pairs at 3.88 Å, none at 5.01 Å and all at 5.09 Å", "energy_meV_per_magnetic_atom": -10.3}, {"order": "parallel spins", "energy_meV_per_magnetic_atom": 0}]}, "ground_state": {"method": "r²SCAN+U", "program": "dft", "energy_above_hull_meV_per_atom": 34}, "notes_on_the_results": {"notes": ["By their coarse meshes of k-points, the list's energies can be several meV off.", "Spins are opposed in all of the Mn–Mn pairs at 3.88 Å and in all at 5.01 Å. The spins form (1 0 −2) layers 0.9 to 2.6 Å apart, two up and two down.", "This is the lowest state found from 14 collinear starts. The list's distances and energies, per Mn, are from rougher runs with fewer k-points, on the structure relaxed from parallel spins. With the full k-points, and relaxed only where that promised a gain, this state lies 10.9 meV per Mn below parallel spins. Relaxing this order promised next to no gain, so its structure is the one to which the parallel start relaxed. The list leaves out further states, from −5.1 up.", "The electrons with a U may settle in several states, and this is the lowest that a search found in this cell."]}}